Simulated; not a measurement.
{"formula": "NH4NiMoSe4", "space_group": "P1", "property": "relaxed structure and formation energy", "method": {"name": "r²SCAN+rVV10", "program": "dft", "known_error": "On molecular and organic crystals with hydrogen in our tests, none with a Hubbard U, it put 14 formation energies 0.1 eV per atom below their measured enthalpies, and made volumes 5% too small, on average. Its competing phases and elements may have used any of our builds. Put on one zero, their energies agreed within 0.13 meV per atom in nine of ten, but about one magnetic run in fifty ended in another state."}, "notes": ["A learned potential took the relaxation's first steps, and DFT finished it. No distortion of lower symmetry was looked for, except any that an order of spins or orbitals brings, so the crystal may be unstable against one.", "The hull is built from a list of measured and predicted phases of these elements, in the same method. Most of those were relaxed by a learned potential and then loosely by DFT, which in a few left the potential's cell as it was.", "In our tests the cohesive energies of 22 transition metals missed by 0.4 eV per atom on average, and a compound carries its elements' errors in proportion.", "The formation energy leaves out zero-point energy, which matters with so much hydrogen, and in our tests those of compounds rich in N–H bonds lay 0.06 to 0.19 eV per atom below their measured enthalpies.", "A label such as H1 counts that element's sites, in the structure's order.", "Our list of phases has no other structure of this formula, so none was compared.", "Its gap is called direct or indirect in the zone of the magnetic cell, which is twice as large as the crystal's primitive cell and folds its bands.", "r²SCAN's large moments can open a gap in a chalcogenide or pnictide of Fe, Co or Ni that is really a metal, as FeSe is, though a real gap may also be over twice as wide.", "r²SCAN+rVV10 can choose the wrong magnetic order, or give one to a crystal that really has none."], "values": {"formation_energy_eV_per_atom": -0.388, "energy_above_hull_meV_per_atom": 51, "cohesive_energy_eV_per_atom": 3.65, "band_gap_eV": 0.19, "gap_is_direct": false, "least_direct_gap_eV": 0.33, "density_g_per_cm3": 4.36, "volume_Å3_per_atom": 16.9, "magnetic_order": "antiferromagnetic", "kind_of_order_is_decided_in_this_method": true, "net_moment_μB_per_formula_unit": 0.0, "dimensions_of_bonding": 1, "is_polar": true, "nearest_neighbours_Å": {"N–H": 1.03, "Ni–Se": 2.32, "Mo–Se": 2.33}, "neighbours": {"N": "4 H (3 at 1.03 and 1 at 1.04 Å)", "H1": "1 N at 1.04 Å, facing 1 Se at 2.47 Å (N–H···Se 170°)", "H2": "1 N at 1.03 Å, facing 1 Se at 2.75 Å (N–H···Se 169°)", "H3 and H4": "1 N at 1.03 Å, facing 1 Se at 2.60 to 2.69 Å (N–H···Se 166 to 170°)", "Ni": "4 Se (1 at 2.32, 1 at 2.34 and 2 at 2.35 Å) and 2 Mo at 2.71 and 2.79 Å [NiSe₄ tetrahedron]", "Mo": "4 Se at 2.33 to 2.36 Å and 2 Ni at 2.71 and 2.79 Å [MoSe₄ tetrahedron]", "Se1, Se2, Se3 and Se4": "1 Mo at 2.33 to 2.36 Å and 1 Ni at 2.32 to 2.35 Å (Mo–Se–Ni 70 to 73°)"}, "lowest_mixture_of_other_formulas": [{"formula": "(NH4)2Se2", "space_group": "Amm2", "share_of_atoms": 0.364, "formation_energy_eV_per_atom": -0.3, "structure_is_from": "Alexandria"}, {"formula": "MoSe2", "space_group": "R3m", "share_of_atoms": 0.273, "formation_energy_eV_per_atom": -0.754, "structure_is_from": "the Materials Project"}, {"formula": "Ni3Se4", "space_group": "Fd-3m", "share_of_atoms": 0.212, "formation_energy_eV_per_atom": -0.378, "structure_is_from": "the Materials Project"}, {"formula": "NH3", "space_group": "P2_13", "share_of_atoms": 0.121, "formation_energy_eV_per_atom": -0.365, "structure_is_from": "the Materials Project"}, {"formula": "H2", "space_group": "I4/mmm", "share_of_atoms": 0.03, "formation_energy_eV_per_atom": -0.004, "structure_is_from": "the Materials Project"}], "energy_above_that_mixture_meV_per_atom": 51}, "structure": {"cell": {"a": 5.501, "b": 6.348, "c": 6.508, "alpha": 77.09, "beta": 64.91, "gamma": 64.73}, "sites": [["N", "1a", 0, 0, 0], ["H", "1a", 0.0599, 0.0344, 0.826], ["H", "1a", 0.1809, 0.9051, 0.039], ["H", "1a", 0.8696, 0.9053, 0.056], ["H", "1a", 0.8896, 0.1561, 0.0788], ["Ni", "1a", 0.2614, 0.4967, 0.5003], ["Mo", "1a", 0.7547, 0.4964, 0.4986], ["Se", "1a", 0.2018, 0.1807, 0.4242], ["Se", "1a", 0.396, 0.4011, 0.8116], ["Se", "1a", 0.6178, 0.5912, 0.1816], ["Se", "1a", 0.8132, 0.8095, 0.5763]], "relaxed_in": "r²SCAN+rVV10", "before_relaxation": {"source": "a calculated one from the Alexandria database", "space_group": "P1", "cell": {"a": 5.553, "b": 6.457, "c": 6.608, "alpha": 77.65, "beta": 65.45, "gamma": 65.24}, "sites": [["N", "1a", 0, 0, 0], ["H", "1a", 0.0583, 0.0307, 0.828], ["H", "1a", 0.1799, 0.9084, 0.0388], ["H", "1a", 0.8701, 0.9063, 0.0577], ["H", "1a", 0.8918, 0.1561, 0.0754], ["Ni", "1a", 0.2573, 0.4902, 0.4962], ["Mo", "1a", 0.758, 0.4889, 0.4947], ["Se", "1a", 0.1993, 0.176, 0.4246], ["Se", "1a", 0.3974, 0.3999, 0.8015], ["Se", "1a", 0.6153, 0.5786, 0.1826], ["Se", "1a", 0.8195, 0.7975, 0.5756]]}}, "notes_on_the_results": {"notes": ["Through its 4 Se, Ni shares edges with 2 Mo. Through its 4 Se, Mo shares edges with 2 Ni. That count leaves out N.", "The strongest bonds, judged by their lengths, form chains and separate NH₄ groups, and the shortest contact between those is H–Se at 2.47 Å. Between atoms other than H it is N–Se at 3.50 Å.", "The formation energy is relative to N₂ molecules, H₂ molecules, ferromagnetic fcc Ni, bcc Mo and trigonal Se."]}, "run_times": {"relaxation_and_ground_state": ["The learned potential PET-OMat, first guess at the structure, which DFT may not use (11 atoms): 8 s on 4 vCPUs (AMD EPYC).", "r²SCAN+rVV10 single point, 14 runs: from 15 s (11 atoms, 252 k-points, light settings) to 68 s (22 atoms, 144 k-points, spin-polarised, light settings) on 16 vCPUs, summing to 9.8 min.", "r²SCAN+rVV10 relaxation, 5 runs (spin-polarised): from 40 s (11 atoms, 210 k-points, 9 steps) to 2.1 min (22 atoms, 280 k-points, 2 steps) on 16 vCPUs, summing to 7.2 min.", "r²SCAN+rVV10 single point with band energies, 4 runs (22 atoms, 280 k-points, spin-polarised): from 2.3 min (bands at 15 k-points) to 3.9 min (bands at 71 k-points) on 16 vCPUs (Intel Xeon), summing to 11 min.", "Together these used 7.5 vCPU-hours."]}}